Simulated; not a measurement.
{"material": "P2₁3 CoSi(100) on P6₃/mmc Sr(0001)", "family": "joints between two conductors", "design": {"substrate": "Sr", "film": "CoSi", "fit": 1}, "method": "One abrupt interface between two stoichiometric slabs in vacuum, at 0 K, with the film strained to the substrate. Indices are on the axes of each space group's standard setting. Each crystal was relaxed beforehand in r²SCAN+rVV10 in VASP. The learned potential PET-MAD ranked its faces and endings, and with D3 chose the arrangement, and but for magnetic metals and some other magnets set the film's thinning and inner displacements and each slab's far face, which DFT holds as they are. r²SCAN+rVV10 in our DFT code (PAW, 480 eV, dipole correction) relaxed up to 6 Å on each side of the interface, and the same atoms of each slab alone, for up to three pairs of endings. The values are those of the pair with the highest work of separation less the cost of its two cuts, which is the potential's less what the bare slabs gain in DFT.", "check_against_measurements": {"summary": "The works were compared with published values for 30 pairs. The 6 pairs of solid elements, whose values rest on estimated surface energies, were 0.27 J/m² off (root mean square), but the 24 of a metal on a carbide, nitride or boride, mostly measured as liquid drops and then raised by 28% (the median by which the solid metals' calculated surface energies exceed their liquids' measured surface tensions), were 1.3 J/m² too high on average, and their differences hardly beat predicting none (1.15 against 1.26 J/m²). The work functions of 41 faces, nearly all of elements, were 0.31 eV off, and 0.11 eV too low on average. Works between other compounds, and the distance, are unchecked. About a fifth of the library was added after this comparison: most of its magnets, ordered alloys and semimetals, every crystal of over 24 atoms, and those with Pr, Nd or a noble gas.", "properties": {"work of separation": {"bar": "missed, with an error in a change of 1.18 J/m², against a bar of 0.45 and 1.44 for predicting no change", "least_change_taken_as_resolved": "1.45 J/m²"}, "contact potential": {"bar": "missed, with an error in a change of 0.41 eV, against a bar of 0.30 and 0.82 for predicting no change", "least_change_taken_as_resolved": "0.45 eV"}}}, "warnings": ["Nothing tests how far the two crystals would react in time, or whether this interface could be grown. Other faces, endings or oxygen contents can give very different values."], "substrate": {"formula": "Sr", "space_group": "P6_3/mmc", "lattice_lengths_A": [4.275, 4.275, 7.102], "face": "(0001)", "cells_in_the_ending": 1, "outer_planes_before_relaxing": "Sr, Sr at 3.6 Å", "bare_work_function_eV": 2.82}, "film": {"formula": "CoSi", "space_group": "P2_13", "lattice_lengths_A": [4.376, 4.376, 4.376], "face": "(100)", "cells_in_the_ending": 1, "outer_planes_before_relaxing": "CoSi, CoSi at 0.9 Å, CoSi at 2.2 Å", "on_the_relaxed_bare_face": "each element's outermost atom lies at a depth of 0.0 Å for Si and 0.0 Å for Co", "note": "The lattice lengths are the unstrained crystal's, and the bare levels the strained film's.", "bare_work_function_eV": 4.64}, "fit": "5 cells of CoSi(100) on 6 of Sr(0001), with [010] along [11-20], in 95.0 Å² and 144 atoms; the film is strained by +1.5% and −2.3% in the plane and +0.5% along its normal", "values": {"work_of_separation_J_per_m2": 2.13, "shortest_distance_across_A": 2.82, "contact_potential_eV": 1.82}, "standard_errors": {}, "definitions": {"work_of_separation_J_per_m2": "The energy to part the interface into two relaxed slabs, with the film still strained.", "shortest_distance_across_A": "The shortest distance between an atom of the substrate and one of the film.", "contact_potential_eV": "The film's work function less the substrate's, on the bare faces that join."}, "search": ["the learned potential PET-MAD, with D3's dispersion, relaxed 32 placings, and has a work of separation of 2.12 J/m² for this one", "Sr ends, before relaxing and in one cell of its face, in Sr, Sr at 3.6 Å", "CoSi ends, before relaxing and in one cell of its face, in CoSi, CoSi at 0.9 Å, CoSi at 2.2 Å", "CoSi is chiral, and the search may have laid it in either hand"], "other_endings": [], "bonding": "shortest distance across 2.82 Å (Co–Sr, the film's atom first); contacts within 1.17 times their covalent radii and 0.7 Å of both atoms' shortest: Co–Sr 13.7 per nm² at 2.82–3.70 Å, Si–Sr 13.7 per nm² at 3.01–3.43 Å", "structure": {"cell_A": [[4.275, 0.0, 0.0], [0.0, 22.216, 0.0], [0.0, 0.0, 38.4]], "symbols": "Sr Sr Sr Sr Sr Sr Sr Sr Sr Sr Sr Sr Sr Sr Sr Sr Sr Sr Sr Sr Sr Sr Sr Sr Co Si Si Co Co Si Si Co Co Si Si Co Co Si Si Co Co Si Si Co Co Si Si Co Co Si Si Co Co Si Si Co Co Si Si Co Co Si Si Co Co Si Si Co Co Si Si Co Co Si Si Co Co Si Si Co Co Si Si Co Co Si Si Co Co Si Si Co Co Si Si Co Co Si Si Co Co Si Si Co Co Si Si Co Co Si Si Co Co Si Si Co Co Si Si Co Co Si Si Co Co Si Si Co Co Si Si Co Co Si Si Co Co Si Si Co Co Si Si Co", "substrate_atoms": 24, "positions_from_the_learned_potential_A": [[0.01, 2.47, 6.87], [2.15, 1.24, 10.32], [4.25, 2.46, 13.71], [1.99, 1.67, 17.34], [2.15, 6.17, 6.87], [0.01, 4.95, 10.32], [2.12, 6.15, 13.71], [4.14, 4.86, 17.12], [0.01, 9.88, 6.87], [2.15, 8.65, 10.32], [0.13, 9.81, 13.84], [2.76, 8.18, 17.54], [2.15, 13.58, 6.87], [0.01, 12.35, 10.32], [2.27, 13.53, 13.93], [0.55, 11.77, 17.68], [0.01, 17.28, 6.87], [2.15, 16.05, 10.32], [4.25, 17.28, 13.87], [1.53, 16.02, 17.7], [2.15, 20.98, 6.87], [0.01, 19.76, 10.32], [2.17, 21.0, 13.82], [0.37, 20.28, 17.67], [4.14, 16.78, 31.47], [2.01, 15.96, 31.53], [4.09, 14.56, 30.92], [1.99, 18.14, 30.66], [1.1, 15.86, 29.38], [3.27, 16.75, 29.38], [1.12, 18.15, 28.58], [3.23, 14.6, 28.49], [4.12, 16.81, 27.23], [1.94, 15.92, 27.19], [4.08, 14.54, 26.38], [1.99, 18.08, 26.33], [1.1, 15.86, 25.05], [3.28, 16.75, 25.0], [1.13, 18.15, 24.2], [3.23, 14.58, 24.15], [4.12, 16.82, 22.9], [1.95, 15.92, 22.83], [4.07, 14.53, 22.01], [1.98, 18.07, 22.01], [1.08, 15.9, 20.76], [3.26, 16.76, 20.48], [1.05, 18.15, 19.87], [3.23, 14.56, 19.83], [4.14, 12.34, 31.47], [2.01, 11.51, 31.53], [4.09, 10.12, 30.92], [1.99, 13.69, 30.66], [1.1, 11.42, 29.38], [3.27, 12.31, 29.38], [1.12, 13.7, 28.58], [3.23, 10.15, 28.49], [4.12, 12.37, 27.23], [1.94, 11.48, 27.19], [4.08, 10.09, 26.38], [1.99, 13.64, 26.33], [1.1, 11.42, 25.05], [3.28, 12.31, 25.0], [1.13, 13.7, 24.2], [3.23, 10.14, 24.15], [4.12, 12.38, 22.9], [1.95, 11.48, 22.82], [4.05, 10.1, 22.0], [1.98, 13.65, 22.0], [1.05, 11.47, 20.75], [3.22, 12.34, 20.47], [1.09, 13.75, 19.87], [3.14, 10.14, 19.86], [4.14, 7.89, 31.47], [2.01, 7.07, 31.53], [4.09, 5.68, 30.92], [1.99, 9.25, 30.66], [1.1, 6.98, 29.38], [3.27, 7.87, 29.38], [1.12, 9.26, 28.58], [3.23, 5.71, 28.49], [4.12, 7.92, 27.23], [1.94, 7.04, 27.19], [4.08, 5.65, 26.38], [1.99, 9.2, 26.33], [1.1, 6.97, 25.05], [3.28, 7.87, 25.0], [1.13, 9.26, 24.2], [3.24, 5.7, 24.13], [4.12, 7.92, 22.88], [1.95, 7.03, 22.79], [4.1, 5.64, 21.98], [1.95, 9.21, 21.99], [1.1, 7.03, 20.68], [3.27, 7.9, 20.57], [1.0, 9.31, 19.81], [3.25, 5.7, 19.82], [4.14, 3.45, 31.47], [2.01, 2.63, 31.53], [4.09, 1.23, 30.92], [1.99, 4.81, 30.66], [1.1, 2.53, 29.38], [3.27, 3.43, 29.38], [1.12, 4.82, 28.58], [3.23, 1.27, 28.49], [4.12, 3.48, 27.23], [1.94, 2.59, 27.19], [4.08, 1.21, 26.38], [1.99, 4.75, 26.33], [1.1, 2.53, 25.05], [3.28, 3.43, 25.0], [1.15, 4.81, 24.19], [3.24, 1.26, 24.14], [4.15, 3.48, 22.88], [1.97, 2.59, 22.78], [4.1, 1.21, 22.0], [2.02, 4.74, 21.97], [1.11, 2.56, 20.68], [3.28, 3.44, 20.36], [1.14, 4.84, 19.84], [3.26, 1.19, 19.84], [4.14, 21.22, 31.47], [2.01, 20.4, 31.53], [4.09, 19.01, 30.92], [1.99, 0.36, 30.66], [1.1, 20.3, 29.38], [3.27, 21.2, 29.38], [1.12, 0.37, 28.58], [3.23, 19.04, 28.49], [4.12, 21.25, 27.23], [1.94, 20.37, 27.19], [4.08, 18.98, 26.38], [1.99, 0.31, 26.33], [1.1, 20.3, 25.05], [3.28, 21.2, 25.0], [1.14, 0.38, 24.19], [3.23, 19.03, 24.15], [4.13, 21.26, 22.9], [1.96, 20.36, 22.82], [4.06, 18.97, 22.0], [2.01, 0.3, 21.99], [1.08, 20.31, 20.75], [3.24, 21.18, 20.48], [1.1, 0.33, 19.88], [3.17, 18.98, 19.85]], "relaxed_positions_A": [[0.01, 2.47, 6.87], [2.15, 1.24, 10.32], [4.26, 2.5, 13.76], [1.94, 1.96, 17.49], [2.15, 6.17, 6.87], [0.01, 4.95, 10.32], [2.12, 6.19, 13.69], [4.28, 5.11, 17.05], [0.01, 9.88, 6.87], [2.15, 8.65, 10.32], [0.11, 9.84, 13.86], [2.72, 8.27, 17.49], [2.15, 13.58, 6.87], [0.01, 12.35, 10.32], [2.35, 13.59, 14.0], [0.6, 11.75, 17.68], [0.01, 17.28, 6.87], [2.15, 16.05, 10.32], [4.23, 17.37, 13.87], [1.39, 15.98, 17.7], [2.15, 20.98, 6.87], [0.01, 19.76, 10.32], [2.2, 21.07, 13.82], [0.44, 20.32, 17.68], [4.14, 16.77, 31.49], [2.01, 15.95, 31.56], [4.1, 14.55, 30.95], [1.99, 18.13, 30.69], [1.1, 15.85, 29.4], [3.28, 16.75, 29.41], [1.13, 18.14, 28.61], [3.23, 14.59, 28.52], [4.13, 16.8, 27.26], [1.95, 15.91, 27.22], [4.08, 14.53, 26.41], [1.99, 18.07, 26.36], [1.1, 15.85, 25.08], [3.28, 16.75, 25.03], [1.14, 18.13, 24.22], [3.24, 14.57, 24.18], [4.13, 16.8, 22.9], [1.96, 15.91, 22.85], [4.07, 14.53, 22.02], [1.98, 18.06, 22.0], [1.09, 15.89, 20.75], [3.26, 16.76, 20.45], [1.05, 18.15, 19.88], [3.21, 14.55, 19.82], [4.14, 12.33, 31.49], [2.01, 11.5, 31.56], [4.1, 10.11, 30.95], [1.99, 13.68, 30.69], [1.1, 11.41, 29.4], [3.28, 12.3, 29.41], [1.13, 13.69, 28.61], [3.23, 10.14, 28.52], [4.13, 12.36, 27.26], [1.95, 11.47, 27.22], [4.08, 10.08, 26.41], [1.99, 13.63, 26.36], [1.1, 11.41, 25.08], [3.28, 12.3, 25.03], [1.14, 13.69, 24.23], [3.23, 10.12, 24.17], [4.12, 12.38, 22.9], [1.95, 11.47, 22.84], [4.04, 10.09, 22.01], [1.98, 13.64, 22.0], [1.05, 11.45, 20.75], [3.22, 12.34, 20.46], [1.07, 13.74, 19.9], [3.13, 10.13, 19.83], [4.14, 7.88, 31.49], [2.01, 7.06, 31.56], [4.1, 5.67, 30.95], [1.99, 9.24, 30.69], [1.1, 6.97, 29.4], [3.28, 7.86, 29.41], [1.13, 9.25, 28.61], [3.23, 5.7, 28.52], [4.13, 7.91, 27.26], [1.95, 7.03, 27.22], [4.08, 5.64, 26.41], [1.99, 9.19, 26.36], [1.1, 6.97, 25.08], [3.28, 7.86, 25.03], [1.13, 9.24, 24.22], [3.24, 5.69, 24.15], [4.13, 7.91, 22.87], [1.95, 7.02, 22.8], [4.09, 5.62, 21.97], [1.95, 9.2, 21.98], [1.09, 7.01, 20.67], [3.26, 7.88, 20.54], [0.99, 9.31, 19.83], [3.22, 5.67, 19.79], [4.14, 3.44, 31.49], [2.01, 2.62, 31.56], [4.1, 1.22, 30.95], [1.99, 4.8, 30.69], [1.1, 2.52, 29.4], [3.28, 3.42, 29.41], [1.13, 4.81, 28.61], [3.23, 1.26, 28.52], [4.13, 3.47, 27.26], [1.95, 2.59, 27.22], [4.08, 1.2, 26.41], [1.99, 4.74, 26.36], [1.1, 2.52, 25.08], [3.28, 3.42, 25.03], [1.15, 4.8, 24.21], [3.24, 1.25, 24.17], [4.14, 3.47, 22.88], [1.97, 2.58, 22.81], [4.1, 1.2, 22.02], [1.99, 4.73, 21.96], [1.11, 2.54, 20.68], [3.28, 3.43, 20.4], [1.11, 4.82, 19.84], [3.25, 1.16, 19.86], [4.14, 21.21, 31.49], [2.01, 20.39, 31.56], [4.1, 19.0, 30.95], [1.99, 0.35, 30.69], [1.1, 20.3, 29.4], [3.28, 21.19, 29.41], [1.13, 0.36, 28.61], [3.23, 19.03, 28.52], [4.13, 21.24, 27.26], [1.95, 20.36, 27.22], [4.08, 18.97, 26.41], [1.99, 0.3, 26.36], [1.1, 20.29, 25.08], [3.28, 21.19, 25.03], [1.15, 0.36, 24.22], [3.24, 19.01, 24.17], [4.13, 21.25, 22.9], [1.96, 20.35, 22.84], [4.06, 18.95, 22.01], [2.0, 0.3, 22.0], [1.08, 20.29, 20.75], [3.25, 21.16, 20.5], [1.09, 0.31, 19.9], [3.17, 18.97, 19.84]], "largest_force_eV_per_A": 0.078}, "run_times": ["structure search with the learned potential PET-MAD and D3 (144 atoms): 176 s on 16 vCPUs (AMD EPYC).", "r²SCAN+rVV10 relaxation of a slab in our DFT code, 2 runs (120 to 144 atoms): 215 to 727 s each on 16 vCPUs (AMD EPYC).", "r²SCAN+rVV10 single point of a slab in our DFT code, 2 runs (120 to 144 atoms): 134 to 339 s each on 16 vCPUs (AMD EPYC).", "r²SCAN+rVV10 relaxation of a slab in our DFT code (24 atoms): 55 s on 16 vCPUs (AMD EPYC).", "r²SCAN+rVV10 single point of a slab in our DFT code (24 atoms): 42 s on 16 vCPUs (AMD EPYC)."]}